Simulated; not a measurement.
{"formula": "PON", "space_group": "Cc", "property": "electric field gradients and quadrupole couplings", "method": {"name": "r²SCAN", "program": "dft", "known_error": "In our tests on 74 crystals, 83 quadrupole couplings of various elements lay typically 10% from the measured ones, and within 25% four times in five, though small ones can be far off."}, "notes": ["The gradients are for atoms at rest. Vzz is the tensor's principal value of largest size. A coupling is the size of eQVzz/h, for the isotope's tabulated quadrupole moment Q (Stone, IAEA, INDC(NDS)-0833, 2021). A site's number counts its element's sites in the structure's order.", "The remaining notes are on the crystal's structure and ground state.", "The gap in r²SCAN is typically 20 to 30% too narrow, by our tests."], "values": {"sites": {"P1": {"Vzz_1e21_V_per_m2": -8.3, "asymmetry": 0.29}, "P2": {"Vzz_1e21_V_per_m2": -6.67, "asymmetry": 0.62}, "P3": {"Vzz_1e21_V_per_m2": -8.1, "asymmetry": 0.71}, "O1": {"Vzz_1e21_V_per_m2": 14.0, "asymmetry": 0.41, "isotope": "17O", "quadrupole_coupling_size_MHz": 8.65, "highest_NQR_line_MHz": 2.52}, "O2": {"Vzz_1e21_V_per_m2": 15.0, "asymmetry": 0.27, "isotope": "17O", "quadrupole_coupling_size_MHz": 9.28, "highest_NQR_line_MHz": 2.74}, "O3": {"Vzz_1e21_V_per_m2": 13.7, "asymmetry": 0.3, "isotope": "17O", "quadrupole_coupling_size_MHz": 8.5, "highest_NQR_line_MHz": 2.51}, "N1": {"Vzz_1e21_V_per_m2": 6.71, "asymmetry": 0.23, "Vzz_axis": "at 16° to its shortest bond (to P)", "isotope": "14N", "quadrupole_coupling_size_MHz": 3.31, "highest_NQR_line_MHz": 2.67}, "N2": {"Vzz_1e21_V_per_m2": 6.53, "asymmetry": 0.42, "Vzz_axis": "at 18° to its shortest bond (to P)", "isotope": "14N", "quadrupole_coupling_size_MHz": 3.23, "highest_NQR_line_MHz": 2.76}, "N3": {"Vzz_1e21_V_per_m2": 6.68, "asymmetry": 0.2, "Vzz_axis": "at 13° to its shortest bond (to P)", "isotope": "14N", "quadrupole_coupling_size_MHz": 3.3, "highest_NQR_line_MHz": 2.64}}}, "structure": {"cell": {"a": 13.091, "b": 4.761, "c": 8.366, "beta": 127.1}, "sites": [["P", "4a", 0, 0.0542, 0], ["P", "4a", 0.1648, 0.2301, 0.4216], ["P", "4a", 0.3358, 0.2571, 0.0776], ["O", "4a", 0.1024, 0.1751, 0.5358], ["O", "4a", 0.2148, 0.4576, 0.9992], ["O", "4a", 0.3859, 0.3584, 0.9549], ["N", "4a", 0.0589, 0.2383, 0.1901], ["N", "4a", 0.2839, 0.0443, 0.5039], ["N", "4a", 0.4456, 0.2821, 0.3043]], "relaxed_in": "r²SCAN", "starting_structure": "a calculated one from the Alexandria database"}, "ground_state": {"method": "r²SCAN", "program": "dft", "energy_above_hull_meV_per_atom": 24, "magnetic_order": "none"}, "notes_on_the_results": {"notes": ["By Löwdin's projections, N1's p orbital along the axis of Vzz holds 1.31 electrons, and the two across it 1.64 each on average; N2's p orbital along the axis of Vzz holds 1.32 electrons, and the two across it 1.65 each on average; N3's p orbital along the axis of Vzz holds 1.32 electrons, and the two across it 1.65 each on average. These counts move charge from anions to cations, so they compare only between sites with like neighbours, and to about 0.03 electron. In our tests such counts followed large changes of a gradient, but not always those of about 10%.", "The remaining notes are on the crystal's structure and ground state.", "The crystal lies 24 meV per atom above another structure of this formula, one from the Materials Project in space group I2_12_12_1."]}, "run_times": {"this_property": ["r²SCAN single point with electric field gradients (18 atoms, 192 k-points): 8 s on 16 vCPUs (Intel Xeon).", "r²SCAN single point (18 atoms, 192 k-points): 11 s on 16 vCPUs (Intel Xeon).", "Together these used 5.1 vCPU-minutes."]}}